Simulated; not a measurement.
{"formula": "Tl6ReCl12", "space_group": "R-3", "property": "Bader charges", "method": {"name": "r²SCAN+rVV10, with Bader's analysis of the density", "program": "our DFT code", "known_error": "In our tests on over 100 crystals, our DFT code's and VASP's mean charges of an element differed by 0.01 e in the median, and by about 0.3 e at most, in perchlorates, where our DFT code's match a calculation with all the electrons."}, "notes": ["Sites are numbered by element in the order of the structure's list, and are given only where an element's atoms differ by 0.05 e or more.", "A Bader charge is not an oxidation state: in a salt it's usually smaller, and in an alloy it also counts how the atoms share the space.", "Our own script averages the atoms' charges, and gives any maximum of the density on a bond between two like atoms of a non-metal or metalloid to those atoms.", "Electrons between the atoms, as in an electride, count as an atom's unless the density has a maximum there.", "The values leave out spin–orbit coupling.", "The remaining notes are on the crystal's structure and ground state.", "Without a U, r²SCAN+rVV10 can turn an insulating oxide or halide with moments into a metal.", "The magnetic orders were compared without spin–orbit coupling, which is strong on Re, and can change which is lowest.", "r²SCAN+rVV10 can give a metal moments that are too large, or that the real one lacks, and can choose the wrong order."], "structure": {"cell": {"a": 12.755, "c": 11.794}, "sites": [["Tl", "18f", 0.0482, 0.2746, 0.6206], ["Re", "3a", 0, 0, 0], ["Cl", "18f", 0.0364, 0.2033, 0.377], ["Cl", "18f", 0.068, 0.1722, 0.8876]], "relaxed_in": "r²SCAN+rVV10", "starting_structure": "a calculated one from the Alexandria database"}, "values": {"mean_charges_e": {"Tl": 0.8, "Re": 1.91, "Cl": -0.56}, "charges_of_unlike_sites_e": {"Cl1": -0.62, "Cl2": -0.51}, "mean_basin_volumes_Å3": {"Tl": 29.7, "Re": 12.8, "Cl": 30.0}}, "ground_state": {"method": "r²SCAN+rVV10", "program": "our DFT code", "energy_above_hull_meV_per_atom": 134, "magnetic_order": "ferromagnetic"}, "notes_on_the_results": {"notes": ["The remaining notes are on the crystal's structure and ground state.", "The ground state's Fermi level lies about 0.2 eV below a gap of about 0.9 eV, with 2 holes between them for every 19 atoms."]}, "run_times": {"this_property": ["Our DFT code, r²SCAN+rVV10 single point with Bader charges (19 atoms, 160 k-points, spin-polarised): 54 s on 16 vCPUs (Intel Xeon)."]}}